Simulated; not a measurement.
{"formula": "K3NpSb2Te6", "space_group": "C2/m", "property": "Bader charges", "method": {"name": "r²SCAN+rVV10, with Bader's analysis of the density", "program": "our DFT code", "known_error": "In our tests on over 100 crystals, our DFT code's and VASP's mean charges of an element differed by 0.01 e in the median, and by about 0.3 e at most, in perchlorates, where our DFT code's match a calculation with all the electrons."}, "notes": ["A Bader charge is not an oxidation state: in a salt it's usually smaller, and in an alloy it also counts how the atoms share the space.", "Our own script averages the atoms' charges, and gives any maximum of the density on a bond between two like atoms of a non-metal or metalloid to those atoms.", "The values leave out spin–orbit coupling.", "The remaining notes are on the crystal's structure and ground state.", "A partly filled 5f shell has several states in r²SCAN, and a calculation can end in one that is up to 0.1 eV per atom above the lowest, with another gap and another ranking of the magnetic orders.", "The ground state's moments on neptunium are the spins alone, without the orbital moments that spin–orbit coupling brings. The real moments on neptunium, and their order, may be quite different, or they may vanish.", "With moments on an open 5f shell, the gap in r²SCAN+rVV10 was typically one to two thirds of HSE06's in our tests, both without spin–orbit coupling, which may narrow them.", "With spin–orbit coupling a gap in r²SCAN+rVV10 is usually too narrow, so it needn't be nearer the real one than the gap without.", "r²SCAN+rVV10 can choose the wrong magnetic order, or give one to a crystal that really has none."], "caution": "The crystal's structure or ground state is in some doubt; see the notes after the results.", "values": {"mean_charges_e": {"K": 0.79, "Np": 1.67, "Sb": 0.75, "Te": -0.92}, "mean_basin_volumes_Å3": {"K": 22.6, "Np": 24.3, "Sb": 25.4, "Te": 47.6}}, "structure": {"cell": {"a": 7.801, "b": 13.513, "c": 8.543, "beta": 107.74}, "sites": [["K", "2a", 0, 0, 0], ["K", "4g", 0, 0.335, 0], ["Np", "2d", 0, 0.5, 0.5], ["Sb", "4h", 0, 0.167, 0.5], ["Te", "4i", 0.23, 0, 0.7115], ["Te", "8j", 0.241, 0.3296, 0.7119]], "relaxed_in": "r²SCAN+rVV10", "starting_structure": "a calculated one from the Alexandria database"}, "ground_state": {"method": "r²SCAN+rVV10", "program": "our DFT code", "energy_above_hull_meV_per_atom": 6, "magnetic_order": "antiferromagnetic"}, "notes_on_the_results": {"notes": ["The remaining notes are on the crystal's structure and ground state.", "The spins lie 7.8 Å or more apart and hardly couple, so they would be paramagnetic at all but the lowest temperatures.", "The ground state's band edges weren't searched for again with spin–orbit coupling, so its gap with that may be too wide."]}, "run_times": {"this_property": ["Our DFT code, r²SCAN+rVV10 single point with Bader charges (24 atoms, 48 k-points, spin-polarised): 6.2 min on 16 vCPUs (Intel Xeon)."]}}